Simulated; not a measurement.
{"formula": "ScZr5N6", "space_group": "C2/m", "property": "optical response and colour of a metal", "method": {"name": "r²SCAN", "program": "dft", "known_error": "In our tests on 21 metals, its reflectance near 633 nm missed the measured one by 4 percentage points in the median, but by 19 to 28 in copper, TiN and AuAl₂, and in an earlier test by 38 in VN."}, "notes": ["The spectrum is that of independent particles, without local fields or spin–orbit coupling. The free electrons' damping isn't calculated, but taken as 0.1 eV. The transitions between bands are smeared by 0.1 eV, and their lifetimes, which would smooth peaks and dips, are left out.", "A reflectance is a flat surface's at normal incidence, and the colour is that of its mirror reflection in daylight. They and ε are means over polarisations. The film is free-standing and has that mean ε, and the sunlight is AM1.5G. The sphere is far smaller than the wavelength, and a value for a range is a mean over photon energy.", "The lowest plasmon is taken as the first energy at which ε₁ rises through zero with an ε₂ under 2, or under 5 if that zero is sharp. The strongest peak of energy loss can lie far higher."], "structure": {"cell": {"a": 5.598, "b": 9.694, "c": 5.598, "beta": 109.49}, "sites": [["Sc", "2a", 0, 0, 0], ["Zr", "2d", 0, 0.5, 0.5], ["Zr", "4g", 0, 0.3335, 0], ["Zr", "4h", 0, 0.1645, 0.5], ["N", "4i", 0.2472, 0, 0.754], ["N", "8j", 0.2478, 0.1652, 0.2492]], "relaxed_in": "r²SCAN", "starting_structure": "a calculated one from the Alexandria database"}, "values": {"unscreened_plasma_energy_of_free_electrons_eV": 6.59, "least_unscreened_plasma_energy_over_polarisations_eV": 5.99, "polarisation_of_plasmon_and_onset": "in the direction in which the crystal conducts best", "lowest_plasmon_eV": 2.97, "interband_onset_eV": null, "width_of_clear_window_above_plasmon_eV": 0.23, "reflectance_percent": {"450 nm": 72, "550 nm": 92, "633 nm": 94, "650 nm": 94}, "permittivity_at_633_nm": {"ε1": -12, "ε2": 1.4}, "interband_ε2": {"0.5 eV": 139, "0.75 eV": 25, "1 eV": 8.5, "1.25 eV": 3.9, "1.5 eV": 2.0, "2 eV": 0.78, "3 eV": 0.63, "5 eV": 5.3}, "plasmonic_quality_−ε1/ε2_at_633_nm": 8.5, "colour_CIELAB": {"L*": 96, "a*": -6, "b*": 17, "C*": 18}, "sunlight_absorbed_by_an_opaque_piece_percent": 14, "daylight_through_a_10_nm_film_percent": 74, "width_of_hyperbolic_range_eV": 0.0, "absorption_of_a_small_sphere_in_water_um2_per_um3": {"400 to 700 nm": 63, "700 to 1350 nm": 0.89}, "mean_interband_ε2_from_800_to_2500_nm": 22}, "ground_state": {"method": "r²SCAN", "program": "dft", "energy_above_hull_meV_per_atom": 7, "magnetic_order": "none"}, "notes_on_the_results": {"notes": ["The free electrons' plasma energy is 6.59 eV (7.2 at 51° from a, 6.6 along b and 6.0 at 32° from c). The plasmon is given for light polarised in the direction in which the crystal conducts best. With the transitions between bands, the lowest plasmon lies at 2.97 eV, where that polarisation's ε₁ rises through zero and ε₂, with the free electrons' part, is 0.70.", "For light polarised in the direction in which the crystal conducts best, the ε₂ of the transitions between bands is already over 1 at 0.3 eV, the lowest energy that is looked at, so no onset is given. But it falls under 1 higher up. Counting only energies below 5 eV, it stays there longest from 1.53 eV, and that stretch ends at 3.21 eV. It stays under 1 from the plasmon up to 3.21 eV, which is a clear window of 0.23 eV.", "Between 0.5 and 5 eV, a small sphere of it in water absorbs with its most prominent peak at 2.57 eV, where its cross-section for each volume is 373 μm² per μm³ and ε is −3.6 + 0.71i for the polarisation that absorbs most. The sphere's plasmon needs ε₁ near −3.5 and a small ε₂."]}, "run_times": {"this_property": ["r²SCAN single point with independent-particle optics (12 atoms, 8×8×8 k-mesh, 77 empty bands): 43 min on 16 vCPUs (Intel Xeon)."]}}